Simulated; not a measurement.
{"formula": "RbFeCr2O8", "space_group": "Pnma", "property": "altermagnetism and spin splitting", "method": {"name": "r²SCAN+U (U = 2.5 eV on Fe and 1 eV on Cr)", "program": "dft", "known_error": "Its classing of a given order agreed with a second analysis for all 137 antiferromagnets in our tests, so it is as sure as the calculated order and structure."}, "notes": ["In the calculated order, spins are opposed in all of the Fe–Fe pairs at 5.35 Å and in none at 5.47 Å. The real crystal's pattern can be another.", "The remaining notes are on the crystal's structure and ground state.", "In our tests on oxides, the gap in r²SCAN with a U missed measured ones by 0.5 eV on average, and was about as often too wide as too narrow.", "r²SCAN+U can choose the wrong magnetic order, or give one to a crystal that really has none."], "structure": {"cell": {"a": 14.593, "b": 5.467, "c": 8.803}, "sites": [["Rb", "4c", 0.1221, 0.25, 0.0487], ["Fe", "4c", 0.1576, 0.25, 0.506], ["Cr", "4c", 0.3373, 0.25, 0.2545], ["Cr", "4c", 0.4359, 0.25, 0.8155], ["O", "4c", 0.0298, 0.25, 0.5822], ["O", "4c", 0.2862, 0.25, 0.4239], ["O", "4c", 0.4448, 0.25, 0.28], ["O", "4c", 0.4594, 0.25, 0.6379], ["O", "8d", 0.1259, 0.5029, 0.3536], ["O", "8d", 0.1941, 0.5041, 0.6576]], "relaxed_in": "r²SCAN+U (U = 2.5 eV on Fe and 1 eV on Cr)", "starting_structure": "a calculated one from the Materials Project"}, "values": {"is_altermagnet": false, "largest_spin_moment_within_a_sphere_μB": 3.99, "best_other_order_less_best_altermagnet_meV_per_magnetic_atom": -2.5}, "ground_state": {"method": "r²SCAN+U", "program": "dft", "energy_above_hull_meV_per_atom": 0, "magnetic_order": "antiferromagnetic"}, "notes_on_the_results": {"notes": ["It isn't an altermagnet, since an inversion takes one spin's atoms to the other's, which makes the two spins' bands the same at every k-point. Of the orders that were searched, the best altermagnet lies 2.5 meV per Fe higher. That compares the best order of each sort on the structure and k-points of the search's rougher runs, and so leaves out what each gains by relaxing."]}}